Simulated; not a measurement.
{"material": "AlN with Y on 16.7% of the cation sites, with the dopants in quasi-random arrangement 4, stress-free", "series": ["AlN with 8 Y on cation sites, in a cell of 48 formula units, stress-free: the dopants' arrangement changes", "AlN with 8 X on cation sites, in a cell of 48 formula units, with the dopants in quasi-random arrangement 4, stress-free: the element X changes", "AlN with n Y on cation sites, in a cell of 48 formula units, with the dopants in quasi-random arrangement 4, stress-free: the number n changes"], "method": "Plane-wave PAW DFT in our DFT code, with static nuclei, in a neutral periodic cell of 48 formula units, Al40Y8N48. Structures were searched with the learned potential PET-MAD, which also proposed the steps, and relaxed on r²SCAN+rVV10's forces at the k-point (¼, ¼, ¼). Values in r²SCAN, PBEsol and LDA are each relaxed again in that functional, on its own lattice, and HSE06's are single points on the r²SCAN+rVV10 structures. Energies, gaps and charges are taken on four k-points that include Γ, after a search for lower electronic states, which also tries spin in the main method, and in the others if the gap is narrow. A gap is between the last filled and the first empty level there, a defect's included. The smooth cutoff is centred at 570 eV, or 510 eV in HSE06. The cell's size and c/a are free, and it keeps its hexagonal or cubic shape. The cations are in one fixed quasi-random arrangement. Coordinations are Hoppe's effective ones, with their weighted bond lengths. The layered structure is the wurtzite's own cell, relaxed with each column's mean buckling held at zero, so it needn't be a minimum. Rock salt and zinc blende have a quasi-random arrangement of their own. Two cells' levels are lined up by the mean electrostatic potential at their N atoms. There is no vibrational, surface or interface energy.", "known_errors": ["The checks against measurements give mean differences, for r²SCAN+rVV10 unless another method is named. Our marks were set beforehand. A value's is in brackets, and changes between compositions or stresses have to be within 50% of their size, with 80% going the right way.", "The lattice constant a, against AlScN and GaScN films: 0.8% off on 13 values (mark 1%); the changes are 31% off; 9 of 9 go the right way. This met our marks.", "The ratio c/a, against AlScN, AlBN, GaScN and ZnMgO films: 0.9% off on 20 values (mark 1.5%); the changes are 33% off; 12 of 12 go the right way. This met our marks.", "The HSE06 gap, against AlScN, AlBN, AlYN and ZnMgO films: 12% off on 13 values (mark 10%); the changes are 39% off; 7 of 8 go the right way. This missed our marks.", "The dopant's share past which rock salt is lower than wurtzite, against where it first appears in films: 33% off on 4 values (mark 25%). This missed our marks. It's 49% against 35 to 40% in AlScN, 37% against 58% in ZnMgO, and 19% against 30% in AlCrN.", "Other dopants weren't checked, nor the effects of vacancies or strain.", "VASP's r²SCAN+rVV10 differs by 1% on 7 energies (of 339 meV per formula unit on average).", "In undoped crystals, on 33 energies (of 350 meV per formula unit on average), the differences from the RPA are 3% for r²SCAN+rVV10, 5% for r²SCAN, 9% for PBEsol, 6% for LDA and 4% for HSE06.", "A doped cell's stress-free phases are searched twice, the second time harder. So a lower form may remain.", "Another quasi-random arrangement of the dopants changed 36 energies between phases by 5% on average, and 27 meV per formula unit at most."], "energy_over_the_wurtzite_phase_meV_per_formula_unit": {"layered hexagonal (held flat)": {"r²SCAN+rVV10": 200.5, "r²SCAN": 209.3, "PBEsol": 158.5, "LDA": 157.3, "HSE06": 195.2, "methods_agree_on_the_sign": "yes"}, "rock salt": {"r²SCAN+rVV10": 346.2, "r²SCAN": 386.9, "PBEsol": 247.3, "LDA": 240.3, "HSE06": 342.3, "methods_agree_on_the_sign": "yes"}, "zinc blende": {"r²SCAN+rVV10": 74.3, "r²SCAN": 74.1, "PBEsol": 70.2, "LDA": 71.7, "HSE06": 79.3, "methods_agree_on_the_sign": "yes"}}, "lowest_of_these": {"r²SCAN+rVV10": "wurtzite", "r²SCAN": "wurtzite", "PBEsol": "wurtzite", "LDA": "wurtzite", "HSE06": "wurtzite"}, "changes": {"from": "AlN with Y on 16.7% of the cation sites, stress-free", "the wurtzite phase's own energy, in meV per formula unit": {"r²SCAN+rVV10": 18.9, "r²SCAN": 18.9, "PBEsol": 16.2, "LDA": 16.7, "HSE06": 18.4, "methods_agree_on_the_sign": "yes"}, "the layered hexagonal (held flat) phase's energy over the wurtzite phase's, in meV per formula unit": {"r²SCAN+rVV10": -36.8, "r²SCAN": -36.5, "PBEsol": -32.5, "LDA": -34.7, "HSE06": -34.8, "methods_agree_on_the_sign": "yes"}, "the rock salt phase's energy over the wurtzite phase's, in meV per formula unit": {"r²SCAN+rVV10": -19.2, "r²SCAN": -19.1, "PBEsol": -17.6, "LDA": -18.3, "HSE06": -18.8, "methods_agree_on_the_sign": "yes"}, "the zinc blende phase's energy over the wurtzite phase's, in meV per formula unit": {"r²SCAN+rVV10": -7.6, "r²SCAN": -7.7, "PBEsol": -6.4, "LDA": -6.5, "HSE06": -7.4, "methods_agree_on_the_sign": "yes"}, "the wurtzite phase's gap, in eV": {"r²SCAN+rVV10": -0.03, "r²SCAN": -0.02, "PBEsol": -0.02, "LDA": 0.0, "HSE06": -0.04, "methods_agree_on_the_sign": "too close to tell"}, "the wurtzite phase's last filled and first empty levels, in eV": {"HSE06": [0.01, -0.02]}}, "phases": {"wurtzite": {"search": "PET-MAD relaxed 51 starts, of which 51 kept this phase, and r²SCAN+rVV10 refined 2.", "r²SCAN+rVV10": {"a_A": 3.231, "c_A": 5.056, "c_over_a": 1.565, "mean_u": 0.3884, "least_and_most_buckling_of_a_column_A": [0.4, 0.65], "volume_per_cation_site_A3": 22.85, "by_element": {"Al": {"coordination": 3.9, "bond_A": 1.909, "bader_charge_e": 2.49}, "Y": {"coordination": 4.0, "bond_A": 2.2, "bader_charge_e": 1.97}, "N": {"coordination": 3.7, "bond_A": 1.925, "bader_charge_e": -2.4}}}, "r²SCAN": {"a_A": 3.234, "c_A": 5.066}, "PBEsol": {"a_A": 3.237, "c_A": 5.053}, "LDA": {"a_A": 3.212, "c_A": 5.011}, "gap_eV": {"r²SCAN+rVV10": 3.85, "r²SCAN": 3.88, "PBEsol": 3.23, "LDA": 3.41, "HSE06": 4.61}}, "layered hexagonal (held flat)": {"r²SCAN+rVV10": {"a_A": 3.405, "c_A": 4.341, "c_over_a": 1.275, "mean_u": 0.5, "least_and_most_buckling_of_a_column_A": [0.0, 0.0], "volume_per_cation_site_A3": 21.79, "by_element": {"Al": {"coordination": 4.4, "bond_A": 1.961, "bader_charge_e": 2.51}, "Y": {"coordination": 4.8, "bond_A": 2.221, "bader_charge_e": 1.95}, "N": {"coordination": 4.2, "bond_A": 1.982, "bader_charge_e": -2.42}}}, "r²SCAN": {"a_A": 3.408, "c_A": 4.351}, "PBEsol": {"a_A": 3.416, "c_A": 4.324}, "LDA": {"a_A": 3.391, "c_A": 4.284}, "gap_eV": {"r²SCAN+rVV10": 2.59, "r²SCAN": 2.62, "PBEsol": 2.17, "LDA": 2.13, "HSE06": 3.33}, "last_filled_and_first_empty_levels'_shifts_from_the_wurtzite_phase_eV": {"HSE06": [1.09, -0.19]}}, "rock salt": {"search": "PET-MAD relaxed 51 starts, of which 51 kept this phase, and r²SCAN+rVV10 refined 2.", "r²SCAN+rVV10": {"a_A": 4.228, "volume_per_cation_site_A3": 18.89, "by_element": {"Al": {"coordination": 5.5, "bond_A": 2.052, "bader_charge_e": 2.52}, "Y": {"coordination": 5.8, "bond_A": 2.259, "bader_charge_e": 1.97}, "N": {"coordination": 5.4, "bond_A": 2.073, "bader_charge_e": -2.43}}}, "r²SCAN": {"a_A": 4.235}, "PBEsol": {"a_A": 4.229}, "LDA": {"a_A": 4.195}, "gap_eV": {"r²SCAN+rVV10": 2.73, "r²SCAN": 2.77, "PBEsol": 2.17, "LDA": 2.14, "HSE06": 3.47}, "last_filled_and_first_empty_levels'_shifts_from_the_wurtzite_phase_eV": {"HSE06": [0.82, -0.33]}}, "zinc blende": {"search": "PET-MAD relaxed 51 starts, of which 51 kept this phase, and r²SCAN+rVV10 refined 2.", "r²SCAN+rVV10": {"a_A": 4.51, "volume_per_cation_site_A3": 22.93, "by_element": {"Al": {"coordination": 4.0, "bond_A": 1.91, "bader_charge_e": 2.48}, "Y": {"coordination": 4.0, "bond_A": 2.196, "bader_charge_e": 1.94}, "N": {"coordination": 3.7, "bond_A": 1.927, "bader_charge_e": -2.39}}}, "r²SCAN": {"a_A": 4.516}, "PBEsol": {"a_A": 4.516}, "LDA": {"a_A": 4.48}, "gap_eV": {"r²SCAN+rVV10": 3.27, "r²SCAN": 3.31, "PBEsol": 2.76, "LDA": 2.77, "HSE06": 3.99}, "last_filled_and_first_empty_levels'_shifts_from_the_wurtzite_phase_eV": {"HSE06": [0.01, -0.61]}}}, "r²SCAN+rVV10_structure_of_the_wurtzite_phase": {"cell_A": [[9.692, 0.0, 0.0], [0.0, 11.191, 0.0], [0.0, 0.0, 10.112]], "fractional_positions": {"Al": "0.9928 0.9980 0.0001; 0.1528 0.2514 0.0054; 0.9986 0.1619 0.2460; 0.1615 0.4234 0.2559; 0.9976 0.9921 0.4985; 0.9998 0.1643 0.7545; 0.1569 0.4150 0.7523; 0.9921 0.4989 0.0003; 0.1568 0.7537 0.9995; 0.0089 0.6692 0.2510; 0.1608 0.9194 0.2553; 0.9990 0.5070 0.5020; 0.1648 0.7512 0.4990; 0.0023 0.6647 0.7499; 0.1536 0.9114 0.7452; 0.3264 0.1676 0.2573; 0.4888 0.4147 0.2637; 0.3335 0.9930 0.5133; 0.4988 0.2555 0.5133; 0.3239 0.1713 0.7489; 0.5019 0.4264 0.7418; 0.5048 0.7475 0.9887; 0.3266 0.6636 0.2592; 0.3279 0.5075 0.5049; 0.5002 0.7428 0.5139; 0.3288 0.6757 0.7455; 0.5093 0.9122 0.7553; 0.6848 0.9925 0.9991; 0.8475 0.2524 0.9939; 0.8447 0.4146 0.2495; 0.8303 0.2570 0.5077; 0.6755 0.1655 0.7565; 0.8352 0.4179 0.7503; 0.6752 0.4968 0.9961; 0.8461 0.7495 0.9946; 0.8521 0.9096 0.2463; 0.6691 0.4990 0.5054; 0.8394 0.7435 0.5061; 0.6728 0.6637 0.7533; 0.8378 0.9142 0.7562", "Y": "0.1574 0.2471 0.4849; 0.3217 0.9935 0.9790; 0.4999 0.2591 0.9842; 0.3250 0.5151 0.9954; 0.4903 0.9088 0.2439; 0.6740 0.1817 0.2410; 0.6764 0.0021 0.4967; 0.6757 0.6568 0.2392", "N": "0.0040 0.0006 0.1887; 0.1617 0.2538 0.2108; 0.9635 0.1496 0.4326; 0.1630 0.4387 0.4424; 0.9957 0.0010 0.6876; 0.1593 0.2511 0.7006; 0.0006 0.1603 0.9426; 0.1402 0.4081 0.9401; 0.0000 0.5066 0.1913; 0.1703 0.7528 0.1948; 0.0015 0.6667 0.4416; 0.1670 0.9183 0.4472; 0.9973 0.5015 0.6908; 0.1619 0.7499 0.6854; 0.0044 0.6596 0.9387; 0.1307 0.9042 0.9291; 0.3075 0.0124 0.1974; 0.4701 0.2602 0.2013; 0.3554 0.1528 0.4498; 0.4948 0.4222 0.4565; 0.3309 0.9967 0.7095; 0.4995 0.2519 0.7081; 0.3061 0.1808 0.9313; 0.5155 0.4425 0.9226; 0.3277 0.5006 0.2155; 0.4789 0.7261 0.1716; 0.3334 0.6701 0.4494; 0.4850 0.9014 0.4639; 0.3261 0.5040 0.6995; 0.5049 0.7458 0.7020; 0.3270 0.7021 0.9277; 0.5273 0.9090 0.9455; 0.6912 0.9883 0.1919; 0.8668 0.2634 0.1773; 0.6637 0.1955 0.4589; 0.8381 0.4201 0.4420; 0.6720 0.9997 0.7132; 0.8375 0.2519 0.6974; 0.6927 0.1568 0.9480; 0.8340 0.4162 0.9377; 0.6658 0.4643 0.1865; 0.8631 0.7550 0.1791; 0.6682 0.6649 0.4610; 0.8561 0.8955 0.4332; 0.6726 0.5001 0.6913; 0.8369 0.7493 0.6969; 0.6783 0.6645 0.9493; 0.8397 0.9108 0.9410"}}, "run_times": ["one phase's search with PET-MAD, and its r²SCAN+rVV10 relaxations in our DFT code, 6 runs (96 atoms): 128 to 331 s each on 8 vCPUs (AMD EPYC, Intel Xeon).", "one route's r²SCAN+rVV10 relaxations and elastic bands in our DFT code, with starts and steps from PET-MAD (96 atoms): 605 s on 8 vCPUs (AMD EPYC).", "r²SCAN+rVV10 single points in our DFT code, with a search for lower electronic states and Bader charges (96 atoms): 638 s on 8 vCPUs (AMD EPYC).", "the phases, bands and saddle relaxed again in r²SCAN, in our DFT code, with steps from PET-MAD (96 atoms): 646 s on 8 vCPUs (AMD EPYC).", "r²SCAN single points in our DFT code, with a search for lower electronic states (96 atoms): 179 s on 8 vCPUs (AMD EPYC).", "the phases, bands and saddle relaxed again in PBEsol, in our DFT code, with steps from PET-MAD (96 atoms): 384 s on 8 vCPUs (Intel Xeon).", "PBEsol single points in our DFT code, with a search for lower electronic states (96 atoms): 111 s on 8 vCPUs (Intel Xeon).", "the phases, bands and saddle relaxed again in LDA, in our DFT code, with steps from PET-MAD (96 atoms): 766 s on 8 vCPUs (Intel Xeon).", "LDA single points in our DFT code, with a search for lower electronic states (96 atoms): 43 s on 8 vCPUs (AMD EPYC).", "HSE06 single points in our DFT code, with a search for lower electronic states (96 atoms): 32 s on one H100."]}